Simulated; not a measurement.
{"material": "amorphous Si₀.₈Ta₀.₂O₁.₈N₀.₂ on GaN", "family": "amorphous insulators on GaN and silicon carbide", "design": {"channel": "GaN", "host": "Si", "guest": "Ta", "share": 0.2, "nitrogen": 0.1}, "what": "one periodic stack of amorphous Si₀.₈Ta₀.₂O₁.₈N₀.₂ and GaN(0001), with two interfaces", "formula": "Ga120Ta8H18N130O78Si32", "method": "Quenched from the melt with the learned potential PET-MAD, and partly relaxed in r²SCAN with the channel's inner planes held. The barriers use this stack's line-up, HSE06 edges for the channel, and dielectric-dependent PBE0 edges for the vibrating glass. The channel is two mirrored halves, whose backs are capped with hydrogen and face each other across a gap.", "check_against_measurements": {"summary": "Barriers for holes were compared with 18 photoemission values from three groups, mostly of simple oxides on GaN. A change of insulator within one group's values was 0.63 eV off, against 1.03 eV for predicting no change, but among the metal oxides alone it was hardly better than predicting no change. Barriers for electrons failed the same check (1.6 eV off, no better than no change), and oxynitrides, the interface's own dipole and the other properties are unchecked.", "properties": {"barrier for holes": {"bar": "missed, with an error in a change of 0.63 eV, where 0.5 was allowed and predicting no change gives 1.03", "least_change_taken_as_resolved": "0.65 eV"}}, "failed": {"barrier for electrons": "an error in a change of 1.63 eV, against a bar of 0.50 and 1.60 for predicting no change"}}, "known_limit": "Against 12 measured cases on GaN and SiC, ten of this method's conduction edges were within about 0.8 eV, as often high as low. MgO's was about 3 eV too low, and that of an oxide of Al and Ti 1.5 eV too high. So a change in the barrier for electrons between insulators was no better than predicting none.", "caveats": ["By our own rule, a cell is partly crystallised if its cations' strongest Bragg peak is over half a perfect crystal's. Glassy ones have 0.15 to 0.4 of it, and some lie between.", "The hybrid's gaps of these glasses can miss those of real films by about 2 eV either way. Silica's is 9.9 eV against a measured 8.9 (Afanas'ev and Stesmans, 2000), and MgO's barriers on GaN are 2.3 eV for holes and 0.1 for electrons, against a measured 1.2 and 2.8 (Supardan and colleagues, 2019)."], "against_photoemission": "This very pair wasn't compared. In the check's SiO₂ on GaN, the barrier for holes is within 0.1 eV of the median of 2 series of measurements (whose values span 1.2 eV). Nitrogen moves the valence edge, and this design may miss by another amount.", "quench_ps": 13.8, "partly_crystallised": false, "strongest_bragg_peak_of_the_cations": 0.216, "barriers_ev": {"electrons": 2.648, "holes": 1.614}, "r2scan_gap_at_one_k_point_ev": 2.383, "largest_force_left_ev_angstrom": 0.086, "structure_from_learned_potential": {"lattice_angstrom": [[9.567, 5.524, 0.0], [-9.567, 5.524, 0.0], [0.0, 0.0, 46.004]], "sites_fractional": [["Ga", 0.9956, 0.5018, 0.6085], ["Ga", 0.1623, 0.8316, 0.6068], ["Ga", 0.0044, 0.999, 0.6117], ["Ga", 0.1662, 0.3317, 0.6079], ["Ga", 0.3308, 0.6643, 0.6104], ["Ga", 0.337, 0.1729, 0.6127], ["Ga", 0.497, 0.5003, 0.6077], ["Ga", 0.6579, 0.8299, 0.6123], ["Ga", 0.5038, 0.0077, 0.6123], ["Ga", 0.668, 0.345, 0.6091], ["Ga", 0.8316, 0.6707, 0.6122], ["Ga", 0.8322, 0.1686, 0.6034], ["N", 0.166, 0.6647, 0.5954], ["N", 0.3342, 0.0031, 0.598], ["N", 0.1673, 0.1639, 0.5965], ["N", 0.3322, 0.5007, 0.5942], ["N", 0.496, 0.8373, 0.5971], ["N", 0.4964, 0.3339, 0.5944], ["N", 0.6638, 0.6688, 0.5967], ["N", 0.8314, 0.9984, 0.5984], ["N", 0.6681, 0.1747, 0.5959], ["N", 0.8336, 0.5091, 0.5948], ["N", 0.9964, 0.8336, 0.5949], ["N", 0.9995, 0.3342, 0.5952], ["Ga", 0.1672, 0.6661, 0.5532], ["Ga", 0.3342, 0.0016, 0.5544], ["Ga", 0.1674, 0.1655, 0.554], ["Ga", 0.3338, 0.5006, 0.5528], ["Ga", 0.4992, 0.8338, 0.5544], ["Ga", 0.4987, 0.333, 0.553], ["Ga", 0.6669, 0.6668, 0.5541], ["Ga", 0.8333, 0.9976, 0.5538], ["Ga", 0.6651, 0.1677, 0.5529], ["Ga", 0.8331, 0.502, 0.5533], ["Ga", 0.9985, 0.8326, 0.5533], ["Ga", 0.0014, 0.3348, 0.5524], ["N", 0.0, 0.5, 0.5395], ["N", 0.1667, 0.8333, 0.5395], ["N", 0.0, 0.0, 0.5395], ["N", 0.1667, 0.3333, 0.5395], ["N", 0.3333, 0.6667, 0.5395], ["N", 0.3333, 0.1667, 0.5395], ["N", 0.5, 0.5, 0.5395], ["N", 0.6667, 0.8333, 0.5395], ["N", 0.5, 0.0, 0.5395], ["N", 0.6667, 0.3333, 0.5395], ["N", 0.8333, 0.6667, 0.5395], ["N", 0.8333, 0.1667, 0.5395], ["Ga", 0.0, 0.5, 0.497], ["Ga", 0.1667, 0.8333, 0.497], ["Ga", 0.0, 0.0, 0.497], ["Ga", 0.1667, 0.3333, 0.497], ["Ga", 0.3333, 0.6667, 0.497], ["Ga", 0.3333, 0.1667, 0.497], ["Ga", 0.5, 0.5, 0.497], ["Ga", 0.6667, 0.8333, 0.497], ["Ga", 0.5, 0.0, 0.497], ["Ga", 0.6667, 0.3333, 0.497], ["Ga", 0.8333, 0.6667, 0.497], ["Ga", 0.8333, 0.1667, 0.497], ["N", 0.1667, 0.6667, 0.4831], ["N", 0.3333, 1.0, 0.4831], ["N", 0.1667, 0.1667, 0.4831], ["N", 0.3333, 0.5, 0.4831], ["N", 0.5, 0.8333, 0.4831], ["N", 0.5, 0.3333, 0.4831], ["N", 0.6667, 0.6667, 0.4831], ["N", 0.8333, 1.0, 0.4831], ["N", 0.6667, 0.1667, 0.4831], ["N", 0.8333, 0.5, 0.4831], ["N", 0.0, 0.8333, 0.4831], ["N", 1.0, 0.3333, 0.4831], ["Ga", 0.1667, 0.6667, 0.4405], ["Ga", 0.3333, 1.0, 0.4405], ["Ga", 0.1667, 0.1667, 0.4405], ["Ga", 0.3333, 0.5, 0.4405], ["Ga", 0.5, 0.8333, 0.4405], ["Ga", 0.5, 0.3333, 0.4405], ["Ga", 0.6667, 0.6667, 0.4405], ["Ga", 0.8333, 1.0, 0.4405], ["Ga", 0.6667, 0.1667, 0.4405], ["Ga", 0.8333, 0.5, 0.4405], ["Ga", 0.0, 0.8333, 0.4405], ["Ga", 1.0, 0.3333, 0.4405], ["N", 0.0, 0.5, 0.4266], ["N", 0.1667, 0.8333, 0.4266], ["N", 0.0, 0.0, 0.4266], ["N", 0.1667, 0.3333, 0.4266], ["N", 0.3333, 0.6667, 0.4266], ["N", 0.3333, 0.1667, 0.4266], ["N", 0.5, 0.5, 0.4266], ["N", 0.6667, 0.8333, 0.4266], ["N", 0.5, 0.0, 0.4266], ["N", 0.6667, 0.3333, 0.4266], ["N", 0.8333, 0.6667, 0.4266], ["N", 0.8333, 0.1667, 0.4266], ["Ga", 0.0, 0.5, 0.3841], ["Ga", 0.1667, 0.8333, 0.3841], ["Ga", 0.0, 0.0, 0.3841], ["Ga", 0.1667, 0.3333, 0.3841], ["Ga", 0.3333, 0.6667, 0.3841], ["Ga", 0.3333, 0.1667, 0.3841], ["Ga", 0.5, 0.5, 0.3841], ["Ga", 0.6667, 0.8333, 0.3841], ["Ga", 0.5, 0.0, 0.3841], ["Ga", 0.6667, 0.3333, 0.3841], ["Ga", 0.8333, 0.6667, 0.3841], ["Ga", 0.8333, 0.1667, 0.3841], ["N", 0.1667, 0.6667, 0.3702], ["N", 0.3333, 1.0, 0.3702], ["N", 0.1667, 0.1667, 0.3702], ["N", 0.3333, 0.5, 0.3702], ["N", 0.5, 0.8333, 0.3702], ["N", 0.5, 0.3333, 0.3702], ["N", 0.6667, 0.6667, 0.3702], ["N", 0.8333, 1.0, 0.3702], ["N", 0.6667, 0.1667, 0.3702], ["N", 0.8333, 0.5, 0.3702], ["N", 0.0, 0.8333, 0.3702], ["N", 1.0, 0.3333, 0.3702], ["H", 0.3333, 1.0, 0.348], ["H", 0.1667, 0.1667, 0.348], ["H", 0.3333, 0.5, 0.348], ["H", 0.5, 0.8333, 0.348], ["H", 0.6667, 0.6667, 0.348], ["H", 0.6667, 0.1667, 0.348], ["H", 0.8333, 0.5, 0.348], ["H", 0.0, 0.8333, 0.348], ["H", 1.0, 0.3333, 0.348], ["Ga", 0.0019, 0.5046, 0.999], ["Ga", 0.1622, 0.8311, 0.0022], ["Ga", 0.9936, 0.9979, 0.0026], ["Ga", 0.1686, 0.3305, 0.9995], ["Ga", 0.3283, 0.6534, 0.9982], ["Ga", 0.3313, 0.1614, 0.9974], ["Ga", 0.4988, 0.4971, 0.0017], ["Ga", 0.659, 0.8278, 0.0009], ["Ga", 0.5011, 0.9949, 0.0013], ["Ga", 0.6591, 0.3259, 0.9982], ["Ga", 0.8256, 0.6618, 0.0029], ["Ga", 0.8419, 0.1745, 0.0004], ["N", 0.169, 0.6681, 0.0143], ["N", 0.3342, 0.9971, 0.0138], ["N", 0.1642, 0.1594, 0.0135], ["N", 0.3317, 0.4949, 0.0157], ["N", 0.4909, 0.8252, 0.0139], ["N", 0.4951, 0.3264, 0.0136], ["N", 0.6628, 0.666, 0.0153], ["N", 0.8285, 0.9989, 0.0135], ["N", 0.6689, 0.164, 0.0133], ["N", 0.8275, 0.4923, 0.0132], ["N", 0.9928, 0.8314, 0.0154], ["N", 0.0068, 0.3409, 0.0142], ["Ga", 0.1678, 0.6664, 0.0563], ["Ga", 0.3337, 0.0002, 0.0564], ["Ga", 0.1676, 0.1667, 0.0562], ["Ga", 0.3329, 0.4998, 0.0568], ["Ga", 0.4975, 0.8314, 0.0564], ["Ga", 0.4993, 0.332, 0.056], ["Ga", 0.6657, 0.6665, 0.0572], ["Ga", 0.8324, 0.9999, 0.0566], ["Ga", 0.6673, 0.1669, 0.0562], ["Ga", 0.8327, 0.4978, 0.056], ["Ga", 0.9992, 0.8332, 0.0575], ["Ga", 0.0021, 0.3354, 0.0563], ["N", 0.0, 0.5, 0.0704], ["N", 0.1667, 0.8333, 0.0704], ["N", 0.0, 0.0, 0.0704], ["N", 0.1667, 0.3333, 0.0704], ["N", 0.3333, 0.6667, 0.0704], ["N", 0.3333, 0.1667, 0.0704], ["N", 0.5, 0.5, 0.0704], ["N", 0.6667, 0.8333, 0.0704], ["N", 0.5, 0.0, 0.0704], ["N", 0.6667, 0.3333, 0.0704], ["N", 0.8333, 0.6667, 0.0704], ["N", 0.8333, 0.1667, 0.0704], ["Ga", 0.0, 0.5, 0.1129], ["Ga", 0.1667, 0.8333, 0.1129], ["Ga", 0.0, 0.0, 0.1129], ["Ga", 0.1667, 0.3333, 0.1129], ["Ga", 0.3333, 0.6667, 0.1129], ["Ga", 0.3333, 0.1667, 0.1129], ["Ga", 0.5, 0.5, 0.1129], ["Ga", 0.6667, 0.8333, 0.1129], ["Ga", 0.5, 0.0, 0.1129], ["Ga", 0.6667, 0.3333, 0.1129], ["Ga", 0.8333, 0.6667, 0.1129], ["Ga", 0.8333, 0.1667, 0.1129], ["N", 0.1667, 0.6667, 0.1268], ["N", 0.3333, 1.0, 0.1268], ["N", 0.1667, 0.1667, 0.1268], ["N", 0.3333, 0.5, 0.1268], ["N", 0.5, 0.8333, 0.1268], ["N", 0.5, 0.3333, 0.1268], ["N", 0.6667, 0.6667, 0.1268], ["N", 0.8333, 1.0, 0.1268], ["N", 0.6667, 0.1667, 0.1268], ["N", 0.8333, 0.5, 0.1268], ["N", 0.0, 0.8333, 0.1268], ["N", 1.0, 0.3333, 0.1268], ["Ga", 0.1667, 0.6667, 0.1694], ["Ga", 0.3333, 1.0, 0.1694], ["Ga", 0.1667, 0.1667, 0.1694], ["Ga", 0.3333, 0.5, 0.1694], ["Ga", 0.5, 0.8333, 0.1694], ["Ga", 0.5, 0.3333, 0.1694], ["Ga", 0.6667, 0.6667, 0.1694], ["Ga", 0.8333, 1.0, 0.1694], ["Ga", 0.6667, 0.1667, 0.1694], ["Ga", 0.8333, 0.5, 0.1694], ["Ga", 0.0, 0.8333, 0.1694], ["Ga", 1.0, 0.3333, 0.1694], ["N", 0.0, 0.5, 0.1833], ["N", 0.1667, 0.8333, 0.1833], ["N", 0.0, 0.0, 0.1833], ["N", 0.1667, 0.3333, 0.1833], ["N", 0.3333, 0.6667, 0.1833], ["N", 0.3333, 0.1667, 0.1833], ["N", 0.5, 0.5, 0.1833], ["N", 0.6667, 0.8333, 0.1833], ["N", 0.5, 0.0, 0.1833], ["N", 0.6667, 0.3333, 0.1833], ["N", 0.8333, 0.6667, 0.1833], ["N", 0.8333, 0.1667, 0.1833], ["Ga", 0.0, 0.5, 0.2258], ["Ga", 0.1667, 0.8333, 0.2258], ["Ga", 0.0, 0.0, 0.2258], ["Ga", 0.1667, 0.3333, 0.2258], ["Ga", 0.3333, 0.6667, 0.2258], ["Ga", 0.3333, 0.1667, 0.2258], ["Ga", 0.5, 0.5, 0.2258], ["Ga", 0.6667, 0.8333, 0.2258], ["Ga", 0.5, 0.0, 0.2258], ["Ga", 0.6667, 0.3333, 0.2258], ["Ga", 0.8333, 0.6667, 0.2258], ["Ga", 0.8333, 0.1667, 0.2258], ["N", 0.1667, 0.6667, 0.2397], ["N", 0.3333, 1.0, 0.2397], ["N", 0.1667, 0.1667, 0.2397], ["N", 0.3333, 0.5, 0.2397], ["N", 0.5, 0.8333, 0.2397], ["N", 0.5, 0.3333, 0.2397], ["N", 0.6667, 0.6667, 0.2397], ["N", 0.8333, 1.0, 0.2397], ["N", 0.6667, 0.1667, 0.2397], ["N", 0.8333, 0.5, 0.2397], ["N", 0.0, 0.8333, 0.2397], ["N", 1.0, 0.3333, 0.2397], ["H", 0.3333, 1.0, 0.2619], ["H", 0.1667, 0.1667, 0.2619], ["H", 0.3333, 0.5, 0.2619], ["H", 0.5, 0.8333, 0.2619], ["H", 0.6667, 0.6667, 0.2619], ["H", 0.6667, 0.1667, 0.2619], ["H", 0.8333, 0.5, 0.2619], ["H", 0.0, 0.8333, 0.2619], ["H", 1.0, 0.3333, 0.2619], ["O", 0.5428, 0.9657, 0.777], ["O", 0.3609, 0.2421, 0.7276], ["O", 0.2181, 0.3153, 0.9618], ["O", 0.3637, 0.8681, 0.6805], ["O", 0.8502, 0.5174, 0.9103], ["O", 0.2429, 0.7509, 0.924], ["Si", 0.2657, 0.4328, 0.7879], ["O", 0.5301, 0.0114, 0.9571], ["O", 0.7647, 0.0309, 0.9256], ["Si", 0.8184, 0.9993, 0.8385], ["Si", 0.9442, 0.8684, 0.8307], ["O", 0.9452, 0.0099, 0.8155], ["Si", 0.036, 0.2231, 0.8741], ["O", 0.557, 0.0693, 0.6498], ["O", 0.5859, 0.3093, 0.7545], ["O", 0.6108, 0.8124, 0.6504], ["Si", 0.7458, 0.4736, 0.8831], ["O", 0.1269, 0.161, 0.8598], ["O", 0.8, 0.4228, 0.7059], ["O", 0.019, 0.1965, 0.9092], ["Si", 0.5213, 0.3716, 0.7299], ["O", 0.3475, 0.8964, 0.8765], ["O", 0.8306, 0.0918, 0.7746], ["Si", 0.3595, 0.7861, 0.8985], ["O", 0.0035, 0.334, 0.6944], ["O", 0.3505, 0.8154, 0.819], ["N", 0.2969, 0.5856, 0.9583], ["O", 0.1978, 0.1325, 0.7879], ["O", 0.6277, 0.8338, 0.9624], ["Si", 0.6563, 0.3429, 0.7864], ["O", 0.0102, 0.8235, 0.9169], ["O", 0.6882, 0.9872, 0.8214], ["O", 0.1066, 0.8392, 0.9644], ["O", 0.313, 0.6147, 0.6489], ["O", 0.0428, 0.628, 0.8072], ["Si", 0.6069, 0.6789, 0.7379], ["O", 0.9409, 0.4677, 0.646], ["O", 0.2639, 0.7368, 0.7537], ["O", 0.3034, 0.587, 0.799], ["O", 0.1219, 0.7893, 0.6456], ["O", 0.4592, 0.4772, 0.6504], ["Si", 0.9392, 0.8045, 0.7359], ["O", 0.9118, 0.2165, 0.963], ["Si", 0.3072, 0.4749, 0.6605], ["Si", 0.909, 0.8537, 0.6701], ["O", 0.1798, 0.3358, 0.647], ["O", 0.2266, 0.0038, 0.6977], ["O", 0.3476, 0.1175, 0.8593], ["Si", 0.1848, 0.9944, 0.7726], ["O", 0.2921, 0.4592, 0.6956], ["Ta", 0.1465, 0.3831, 0.7238], ["N", 0.5692, 0.3376, 0.8189], ["Si", 0.6513, 0.8471, 0.6839], ["O", 0.3791, 0.4001, 0.8018], ["Si", 0.4793, 0.472, 0.8897], ["Si", 0.3505, 0.094, 0.7204], ["O", 0.3084, 0.0103, 0.751], ["Si", 0.6112, 0.931, 0.9395], ["Ta", 0.0209, 0.1205, 0.7742], ["Si", 0.1837, 0.0555, 0.8665], ["O", 0.5341, 0.7292, 0.7625], ["O", 0.8081, 0.6516, 0.963], ["Si", 0.6522, 0.2597, 0.8361], ["N", 0.0899, 0.8981, 0.8492], ["Si", 0.6883, 0.6804, 0.8574], ["N", 0.0294, 0.5673, 0.9598], ["Ta", 0.9513, 0.4674, 0.6862], ["O", 0.6147, 0.2777, 0.9593], ["Si", 0.4903, 0.1396, 0.9447], ["Ta", 0.1737, 0.7786, 0.8307], ["Ta", 0.1793, 0.8256, 0.6828], ["Ta", 0.1373, 0.9921, 0.9391], ["Si", 0.1564, 0.5341, 0.8782], ["O", 0.8167, 0.9056, 0.6875], ["N", 0.9915, 0.6941, 0.7527], ["O", 0.4926, 0.1089, 0.7062], ["N", 0.3285, 0.1047, 0.9567], ["O", 0.8268, 0.715, 0.6506], ["O", 0.1106, 0.6333, 0.8611], ["O", 0.7588, 0.3656, 0.8612], ["O", 0.2872, 0.4483, 0.7531], ["N", 0.7043, 0.2285, 0.8023], ["O", 0.9743, 0.8091, 0.6996], ["O", 0.1944, 0.063, 0.9019], ["Si", 0.5148, 0.3632, 0.6619], ["O", 0.361, 0.4393, 0.9137], ["O", 0.6231, 0.9689, 0.696], ["O", 0.8947, 0.7498, 0.8059], ["O", 0.4105, 0.3996, 0.8587], ["O", 0.6572, 0.4079, 0.6449], ["O", 0.1075, 0.3841, 0.8637], ["O", 0.4933, 0.5044, 0.9626], ["O", 0.58, 0.6408, 0.8844], ["O", 0.8815, 0.1336, 0.8596], ["O", 0.1833, 0.8913, 0.7974], ["O", 0.0644, 0.4787, 0.7452], ["Ta", 0.941, 0.6572, 0.939], ["O", 0.0222, 0.9828, 0.6509], ["Si", 0.1033, 0.6399, 0.7402], ["O", 0.1066, 0.3037, 0.7928], ["Si", 0.4886, 0.4317, 0.827], ["N", 0.8047, 0.8501, 0.8521], ["O", 0.3878, 0.2127, 0.6516], ["O", 0.1037, 0.4909, 0.9116], ["O", 0.5142, 0.8589, 0.9116], ["O", 0.0633, 0.1995, 0.7362], ["Si", 0.4432, 0.0678, 0.8763], ["Si", 0.3442, 0.4617, 0.9487], ["Si", 0.5159, 0.0124, 0.6824], ["O", 0.5716, 0.7131, 0.7058], ["O", 0.7755, 0.7504, 0.7412], ["O", 0.5549, 0.3993, 0.6956], ["O", 0.4899, 0.1202, 0.9096], ["O", 0.7879, 0.6139, 0.8646], ["N", 0.0291, 0.9527, 0.7555], ["N", 0.1044, 0.65, 0.7032], ["Si", 0.1694, 0.5928, 0.9399], ["O", 0.3255, 0.6445, 0.8814], ["O", 0.5726, 0.1159, 0.8548], ["Ta", 0.4027, 0.7696, 0.7806], ["O", 0.5996, 0.6012, 0.8284], ["Si", 0.6925, 0.0734, 0.7917], ["Si", 0.9284, 0.6431, 0.7875], ["Si", 0.9236, 0.1251, 0.9377], ["O", 0.5491, 0.5157, 0.7437], ["O", 0.5881, 0.4144, 0.8964], ["O", 0.7885, 0.498, 0.7848], ["O", 0.9961, 0.034, 0.9544]]}, "structure_after_r2scan": {"lattice_angstrom": [[9.567, 5.524, 0.0], [-9.567, 5.524, 0.0], [0.0, 0.0, 46.004]], "sites_fractional": [["Ga", 0.9956, 0.502, 0.6087], ["Ga", 0.163, 0.8327, 0.607], ["Ga", 0.0053, 0.0001, 0.6117], ["Ga", 0.1669, 0.3331, 0.6081], ["Ga", 0.3314, 0.6653, 0.6103], ["Ga", 0.3378, 0.1743, 0.6126], ["Ga", 0.4974, 0.5012, 0.6078], ["Ga", 0.6588, 0.8317, 0.6123], ["Ga", 0.5034, 0.0082, 0.6121], ["Ga", 0.6685, 0.3456, 0.6092], ["Ga", 0.8315, 0.672, 0.6123], ["Ga", 0.8329, 0.1696, 0.604], ["N", 0.166, 0.6654, 0.5956], ["N", 0.3344, 0.0043, 0.5979], ["N", 0.1679, 0.1654, 0.5965], ["N", 0.333, 0.5018, 0.5942], ["N", 0.4967, 0.8383, 0.597], ["N", 0.4973, 0.3354, 0.5944], ["N", 0.6641, 0.6699, 0.5968], ["N", 0.8324, 0.9996, 0.5983], ["N", 0.6683, 0.175, 0.596], ["N", 0.8339, 0.51, 0.595], ["N", 0.997, 0.8342, 0.5951], ["N", 0.0001, 0.3352, 0.5952], ["Ga", 0.1671, 0.6662, 0.5534], ["Ga", 0.3342, 0.0017, 0.5545], ["Ga", 0.1676, 0.1657, 0.5541], ["Ga", 0.3339, 0.5007, 0.5528], ["Ga", 0.4992, 0.8339, 0.5544], ["Ga", 0.4988, 0.3332, 0.5531], ["Ga", 0.6669, 0.6669, 0.5542], ["Ga", 0.8333, 0.9978, 0.5539], ["Ga", 0.6652, 0.1679, 0.5531], ["Ga", 0.8332, 0.5023, 0.5534], ["Ga", 0.9985, 0.8326, 0.5535], ["Ga", 0.0014, 0.3349, 0.5526], ["N", 0.0, 0.5, 0.5395], ["N", 0.1667, 0.8333, 0.5395], ["N", 0.0, 0.0, 0.5395], ["N", 0.1667, 0.3333, 0.5395], ["N", 0.3333, 0.6667, 0.5395], ["N", 0.3333, 0.1667, 0.5395], ["N", 0.5, 0.5, 0.5395], ["N", 0.6667, 0.8333, 0.5395], ["N", 0.5, 0.0, 0.5395], ["N", 0.6667, 0.3333, 0.5395], ["N", 0.8333, 0.6667, 0.5395], ["N", 0.8333, 0.1667, 0.5395], ["Ga", 0.0, 0.5, 0.497], ["Ga", 0.1667, 0.8333, 0.497], ["Ga", 0.0, 0.0, 0.497], ["Ga", 0.1667, 0.3333, 0.497], ["Ga", 0.3333, 0.6667, 0.497], ["Ga", 0.3333, 0.1667, 0.497], ["Ga", 0.5, 0.5, 0.497], ["Ga", 0.6667, 0.8333, 0.497], ["Ga", 0.5, 0.0, 0.497], ["Ga", 0.6667, 0.3333, 0.497], ["Ga", 0.8333, 0.6667, 0.497], ["Ga", 0.8333, 0.1667, 0.497], ["N", 0.1667, 0.6667, 0.4831], ["N", 0.3333, 1.0, 0.4831], ["N", 0.1667, 0.1667, 0.4831], ["N", 0.3333, 0.5, 0.4831], ["N", 0.5, 0.8333, 0.4831], ["N", 0.5, 0.3333, 0.4831], ["N", 0.6667, 0.6667, 0.4831], ["N", 0.8333, 1.0, 0.4831], ["N", 0.6667, 0.1667, 0.4831], ["N", 0.8333, 0.5, 0.4831], ["N", 0.0, 0.8333, 0.4831], ["N", 1.0, 0.3333, 0.4831], ["Ga", 0.1667, 0.6667, 0.4405], ["Ga", 0.3333, 1.0, 0.4405], ["Ga", 0.1667, 0.1667, 0.4405], ["Ga", 0.3333, 0.5, 0.4405], ["Ga", 0.5, 0.8333, 0.4405], ["Ga", 0.5, 0.3333, 0.4405], ["Ga", 0.6667, 0.6667, 0.4405], ["Ga", 0.8333, 1.0, 0.4405], ["Ga", 0.6667, 0.1667, 0.4405], ["Ga", 0.8333, 0.5, 0.4405], ["Ga", 0.0, 0.8333, 0.4405], ["Ga", 1.0, 0.3333, 0.4405], ["N", 0.0, 0.5, 0.4266], ["N", 0.1667, 0.8333, 0.4266], ["N", 0.0, 0.0, 0.4266], ["N", 0.1667, 0.3333, 0.4266], ["N", 0.3333, 0.6667, 0.4266], ["N", 0.3333, 0.1667, 0.4266], ["N", 0.5, 0.5, 0.4266], ["N", 0.6667, 0.8333, 0.4266], ["N", 0.5, 0.0, 0.4266], ["N", 0.6667, 0.3333, 0.4266], ["N", 0.8333, 0.6667, 0.4266], ["N", 0.8333, 0.1667, 0.4266], ["Ga", 0.0, 0.5, 0.3841], ["Ga", 0.1667, 0.8333, 0.3841], ["Ga", 0.0, 0.0, 0.3841], ["Ga", 0.1667, 0.3333, 0.3841], ["Ga", 0.3333, 0.6667, 0.3841], ["Ga", 0.3333, 0.1667, 0.3841], ["Ga", 0.5, 0.5, 0.3841], ["Ga", 0.6667, 0.8333, 0.3841], ["Ga", 0.5, 0.0, 0.3841], ["Ga", 0.6667, 0.3333, 0.3841], ["Ga", 0.8333, 0.6667, 0.3841], ["Ga", 0.8333, 0.1667, 0.3841], ["N", 0.1667, 0.6667, 0.3702], ["N", 0.3333, 1.0, 0.3702], ["N", 0.1667, 0.1667, 0.3702], ["N", 0.3333, 0.5, 0.3702], ["N", 0.5, 0.8333, 0.3702], ["N", 0.5, 0.3333, 0.3702], ["N", 0.6667, 0.6667, 0.3702], ["N", 0.8333, 1.0, 0.3702], ["N", 0.6667, 0.1667, 0.3702], ["N", 0.8333, 0.5, 0.3702], ["N", 0.0, 0.8333, 0.3702], ["N", 1.0, 0.3333, 0.3702], ["H", 0.3333, 1.0, 0.348], ["H", 0.1667, 0.1667, 0.348], ["H", 0.3333, 0.5, 0.348], ["H", 0.5, 0.8333, 0.348], ["H", 0.6667, 0.6667, 0.348], ["H", 0.6667, 0.1667, 0.348], ["H", 0.8333, 0.5, 0.348], ["H", 0.0, 0.8333, 0.348], ["H", 1.0, 0.3333, 0.348], ["Ga", 0.0043, 0.5043, 0.9986], ["Ga", 0.1652, 0.8312, 0.0021], ["Ga", 0.9958, 0.9973, 0.0022], ["Ga", 0.1714, 0.3298, 0.9994], ["Ga", 0.3304, 0.6525, 0.998], ["Ga", 0.3345, 0.1609, 0.997], ["Ga", 0.5014, 0.4966, 0.0017], ["Ga", 0.6615, 0.8278, 0.0007], ["Ga", 0.5037, 0.9947, 0.001], ["Ga", 0.6619, 0.3258, 0.998], ["Ga", 0.8284, 0.6617, 0.0024], ["Ga", 0.8441, 0.1743, 0.0001], ["N", 0.1714, 0.6678, 0.0141], ["N", 0.3372, 0.997, 0.0137], ["N", 0.1668, 0.1588, 0.0133], ["N", 0.3342, 0.4945, 0.0156], ["N", 0.4935, 0.8252, 0.0137], ["N", 0.4979, 0.3259, 0.0135], ["N", 0.6657, 0.666, 0.015], ["N", 0.831, 0.9989, 0.0134], ["N", 0.671, 0.1638, 0.0132], ["N", 0.8301, 0.4924, 0.013], ["N", 0.995, 0.8309, 0.0153], ["N", 0.0092, 0.3404, 0.014], ["Ga", 0.168, 0.6664, 0.0562], ["Ga", 0.3341, 0.0003, 0.0562], ["Ga", 0.1679, 0.1666, 0.0561], ["Ga", 0.3331, 0.4997, 0.0568], ["Ga", 0.4977, 0.8314, 0.0562], ["Ga", 0.4994, 0.3318, 0.0559], ["Ga", 0.6661, 0.6666, 0.057], ["Ga", 0.8327, 0.0, 0.0565], ["Ga", 0.6675, 0.1669, 0.056], ["Ga", 0.8329, 0.4978, 0.0559], ["Ga", 0.9992, 0.8331, 0.0573], ["Ga", 0.0024, 0.3355, 0.0562], ["N", 0.0, 0.5, 0.0704], ["N", 0.1667, 0.8333, 0.0704], ["N", 0.0, 0.0, 0.0704], ["N", 0.1667, 0.3333, 0.0704], ["N", 0.3333, 0.6667, 0.0704], ["N", 0.3333, 0.1667, 0.0704], ["N", 0.5, 0.5, 0.0704], ["N", 0.6667, 0.8333, 0.0704], ["N", 0.5, 0.0, 0.0704], ["N", 0.6667, 0.3333, 0.0704], ["N", 0.8333, 0.6667, 0.0704], ["N", 0.8333, 0.1667, 0.0704], ["Ga", 0.0, 0.5, 0.1129], ["Ga", 0.1667, 0.8333, 0.1129], ["Ga", 0.0, 0.0, 0.1129], ["Ga", 0.1667, 0.3333, 0.1129], ["Ga", 0.3333, 0.6667, 0.1129], ["Ga", 0.3333, 0.1667, 0.1129], ["Ga", 0.5, 0.5, 0.1129], ["Ga", 0.6667, 0.8333, 0.1129], ["Ga", 0.5, 0.0, 0.1129], ["Ga", 0.6667, 0.3333, 0.1129], ["Ga", 0.8333, 0.6667, 0.1129], ["Ga", 0.8333, 0.1667, 0.1129], ["N", 0.1667, 0.6667, 0.1268], ["N", 0.3333, 1.0, 0.1268], ["N", 0.1667, 0.1667, 0.1268], ["N", 0.3333, 0.5, 0.1268], ["N", 0.5, 0.8333, 0.1268], ["N", 0.5, 0.3333, 0.1268], ["N", 0.6667, 0.6667, 0.1268], ["N", 0.8333, 1.0, 0.1268], ["N", 0.6667, 0.1667, 0.1268], ["N", 0.8333, 0.5, 0.1268], ["N", 0.0, 0.8333, 0.1268], ["N", 1.0, 0.3333, 0.1268], ["Ga", 0.1667, 0.6667, 0.1694], ["Ga", 0.3333, 1.0, 0.1694], ["Ga", 0.1667, 0.1667, 0.1694], ["Ga", 0.3333, 0.5, 0.1694], ["Ga", 0.5, 0.8333, 0.1694], ["Ga", 0.5, 0.3333, 0.1694], ["Ga", 0.6667, 0.6667, 0.1694], ["Ga", 0.8333, 1.0, 0.1694], ["Ga", 0.6667, 0.1667, 0.1694], ["Ga", 0.8333, 0.5, 0.1694], ["Ga", 0.0, 0.8333, 0.1694], ["Ga", 1.0, 0.3333, 0.1694], ["N", 0.0, 0.5, 0.1833], ["N", 0.1667, 0.8333, 0.1833], ["N", 0.0, 0.0, 0.1833], ["N", 0.1667, 0.3333, 0.1833], ["N", 0.3333, 0.6667, 0.1833], ["N", 0.3333, 0.1667, 0.1833], ["N", 0.5, 0.5, 0.1833], ["N", 0.6667, 0.8333, 0.1833], ["N", 0.5, 0.0, 0.1833], ["N", 0.6667, 0.3333, 0.1833], ["N", 0.8333, 0.6667, 0.1833], ["N", 0.8333, 0.1667, 0.1833], ["Ga", 0.0, 0.5, 0.2258], ["Ga", 0.1667, 0.8333, 0.2258], ["Ga", 0.0, 0.0, 0.2258], ["Ga", 0.1667, 0.3333, 0.2258], ["Ga", 0.3333, 0.6667, 0.2258], ["Ga", 0.3333, 0.1667, 0.2258], ["Ga", 0.5, 0.5, 0.2258], ["Ga", 0.6667, 0.8333, 0.2258], ["Ga", 0.5, 0.0, 0.2258], ["Ga", 0.6667, 0.3333, 0.2258], ["Ga", 0.8333, 0.6667, 0.2258], ["Ga", 0.8333, 0.1667, 0.2258], ["N", 0.1667, 0.6667, 0.2397], ["N", 0.3333, 1.0, 0.2397], ["N", 0.1667, 0.1667, 0.2397], ["N", 0.3333, 0.5, 0.2397], ["N", 0.5, 0.8333, 0.2397], ["N", 0.5, 0.3333, 0.2397], ["N", 0.6667, 0.6667, 0.2397], ["N", 0.8333, 1.0, 0.2397], ["N", 0.6667, 0.1667, 0.2397], ["N", 0.8333, 0.5, 0.2397], ["N", 0.0, 0.8333, 0.2397], ["N", 1.0, 0.3333, 0.2397], ["H", 0.3333, 1.0, 0.2619], ["H", 0.1667, 0.1667, 0.2619], ["H", 0.3333, 0.5, 0.2619], ["H", 0.5, 0.8333, 0.2619], ["H", 0.6667, 0.6667, 0.2619], ["H", 0.6667, 0.1667, 0.2619], ["H", 0.8333, 0.5, 0.2619], ["H", 0.0, 0.8333, 0.2619], ["H", 1.0, 0.3333, 0.2619], ["O", 0.5453, 0.97, 0.777], ["O", 0.3628, 0.2485, 0.7275], ["O", 0.2214, 0.315, 0.9617], ["O", 0.3647, 0.8709, 0.6826], ["O", 0.8595, 0.524, 0.9095], ["O", 0.2478, 0.7511, 0.9239], ["Si", 0.2689, 0.4385, 0.788], ["O", 0.5371, 0.0126, 0.9568], ["O", 0.7696, 0.0291, 0.9252], ["Si", 0.8212, 0.0027, 0.8386], ["Si", 0.9473, 0.8723, 0.831], ["O", 0.9478, 0.0137, 0.8156], ["Si", 0.0402, 0.2254, 0.874], ["O", 0.5503, 0.0696, 0.6497], ["O", 0.5873, 0.3145, 0.7543], ["O", 0.6149, 0.82, 0.6505], ["Si", 0.7536, 0.4786, 0.8825], ["O", 0.13, 0.1617, 0.8598], ["O", 0.7961, 0.4211, 0.7055], ["O", 0.0234, 0.199, 0.9091], ["Si", 0.5236, 0.3775, 0.7298], ["O", 0.3553, 0.9, 0.8768], ["O", 0.8327, 0.0954, 0.7745], ["Si", 0.3645, 0.7873, 0.8984], ["O", 0.0043, 0.338, 0.695], ["O", 0.3517, 0.82, 0.8192], ["N", 0.3023, 0.5852, 0.958], ["O", 0.1998, 0.1368, 0.7885], ["O", 0.6315, 0.8326, 0.9621], ["Si", 0.658, 0.3466, 0.7863], ["O", 0.0217, 0.8276, 0.9162], ["O", 0.6911, 0.9907, 0.8215], ["O", 0.1112, 0.8416, 0.9643], ["O", 0.3164, 0.6194, 0.6489], ["O", 0.0437, 0.6287, 0.8067], ["Si", 0.6092, 0.686, 0.738], ["O", 0.9392, 0.464, 0.6461], ["O", 0.2663, 0.7427, 0.7531], ["O", 0.3041, 0.5919, 0.7991], ["O", 0.1281, 0.7942, 0.6459], ["O", 0.46, 0.4807, 0.6502], ["Si", 0.9416, 0.8104, 0.7362], ["O", 0.9132, 0.2152, 0.9628], ["Si", 0.3088, 0.4791, 0.6608], ["Si", 0.9106, 0.8577, 0.6703], ["O", 0.1812, 0.3408, 0.647], ["O", 0.2283, 0.007, 0.699], ["O", 0.3525, 0.1191, 0.8592], ["Si", 0.1881, 1.0, 0.773], ["O", 0.2949, 0.4635, 0.6957], ["Ta", 0.1486, 0.3881, 0.724], ["N", 0.5724, 0.3423, 0.8188], ["Si", 0.655, 0.8556, 0.6841], ["O", 0.3825, 0.4059, 0.8018], ["Si", 0.4853, 0.4725, 0.8898], ["Si", 0.3538, 0.1004, 0.7211], ["O", 0.3155, 0.0203, 0.752], ["Si", 0.6163, 0.9308, 0.9392], ["Ta", 0.0234, 0.125, 0.7744], ["Si", 0.1888, 0.0579, 0.8665], ["O", 0.5359, 0.7338, 0.7627], ["O", 0.8145, 0.6538, 0.9623], ["Si", 0.6573, 0.2652, 0.8358], ["N", 0.0934, 0.9008, 0.8493], ["Si", 0.6917, 0.6838, 0.8576], ["N", 0.0346, 0.5677, 0.9595], ["Ta", 0.9491, 0.4685, 0.6864], ["O", 0.6213, 0.2795, 0.959], ["Si", 0.4971, 0.1415, 0.9444], ["Ta", 0.1734, 0.7792, 0.8303], ["Ta", 0.1799, 0.8297, 0.6835], ["Ta", 0.143, 0.9951, 0.9388], ["Si", 0.1609, 0.5361, 0.8778], ["O", 0.8199, 0.9118, 0.6876], ["N", 0.9929, 0.6992, 0.7527], ["O", 0.4953, 0.1169, 0.7061], ["N", 0.3351, 0.1056, 0.9564], ["O", 0.8285, 0.7192, 0.6507], ["O", 0.1138, 0.6342, 0.8608], ["O", 0.767, 0.3716, 0.8604], ["O", 0.2902, 0.4549, 0.7532], ["N", 0.7062, 0.2322, 0.8019], ["O", 0.9758, 0.8137, 0.6998], ["O", 0.2011, 0.0681, 0.9019], ["Si", 0.5143, 0.3659, 0.662], ["O", 0.3665, 0.4377, 0.9138], ["O", 0.6293, 0.9801, 0.6955], ["O", 0.8973, 0.7541, 0.8061], ["O", 0.4141, 0.4013, 0.8589], ["O", 0.6562, 0.4089, 0.6448], ["O", 0.1131, 0.3861, 0.8633], ["O", 0.4972, 0.5012, 0.9626], ["O", 0.585, 0.6416, 0.885], ["O", 0.8855, 0.1379, 0.8594], ["O", 0.1825, 0.892, 0.797], ["O", 0.0661, 0.4839, 0.7453], ["Ta", 0.9495, 0.6612, 0.9388], ["O", 0.0246, 0.9856, 0.6509], ["Si", 0.1046, 0.6448, 0.7402], ["O", 0.1098, 0.3089, 0.7927], ["Si", 0.4914, 0.436, 0.8271], ["N", 0.8077, 0.8539, 0.8523], ["O", 0.386, 0.2164, 0.6515], ["O", 0.1094, 0.4922, 0.9112], ["O", 0.519, 0.8583, 0.9115], ["O", 0.0668, 0.2049, 0.7364], ["Si", 0.4495, 0.0709, 0.8761], ["Si", 0.3489, 0.4607, 0.9485], ["Si", 0.5157, 0.0169, 0.6828], ["O", 0.5738, 0.7228, 0.7061], ["O", 0.7779, 0.7577, 0.7412], ["O", 0.5559, 0.4034, 0.6954], ["O", 0.4979, 0.1238, 0.9093], ["O", 0.7926, 0.618, 0.8639], ["N", 0.0341, 0.9592, 0.7554], ["N", 0.1032, 0.6524, 0.7031], ["Si", 0.1747, 0.5925, 0.9396], ["O", 0.3301, 0.6463, 0.881], ["O", 0.5793, 0.1216, 0.8546], ["Ta", 0.4035, 0.7741, 0.7806], ["O", 0.6011, 0.6057, 0.8287], ["Si", 0.6951, 0.0771, 0.7918], ["Si", 0.9295, 0.6468, 0.7875], ["Si", 0.9276, 0.1256, 0.9374], ["O", 0.5517, 0.5224, 0.7431], ["O", 0.5955, 0.4159, 0.8958], ["O", 0.7892, 0.5025, 0.7843], ["O", 0.9994, 0.0343, 0.9541]]}, "definitions": "The barrier for holes is the channel's valence edge less the insulator's, and that for electrons is the insulator's conduction edge less the channel's. By our own rule, the glass's valence edge passes over one filled level for every 20 anions, which in oxides usually puts it 0.2 to 0.7 eV under the highest, and with nitrogen can put it further. Its conduction edge passes over up to as many empty levels that are spread over fewer than ten atoms.", "run_times": ["r²SCAN and HSE06 on the channel's crystal (4 atoms): 11 s on 16 vCPUs (Intel Xeon).", "melt, quench and vibrations of the glass with PET-MAD, 6 runs (120 atoms): 2,368 to 2,620 s each on 4 vCPUs (AMD EPYC).", "r²SCAN relaxation of the glass in the DFT code, 6 runs (120 atoms): 159 to 442 s each on 16 vCPUs (AMD EPYC, Intel Xeon).", "levels of the glass in the DFT code, once with HSE06 and twice with dielectric-dependent PBE0, 6 runs (120 atoms): 275 to 693 s each on 16 vCPUs (AMD EPYC, Intel Xeon).", "melt and quench of the insulator on the channel with PET-MAD, 10 runs (296 atoms): 1,007 to 1,860 s each on 16 vCPUs (AMD EPYC, Intel Xeon).", "r²SCAN relaxation of the stack in the DFT code, 10 runs (386 atoms): 314 to 884 s each on 16 vCPUs (AMD EPYC, Intel Xeon)."]}